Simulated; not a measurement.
{"formula": "Mn2Ni", "space_group": "I4_1/amd", "property": "magnetic ground state among collinear orders", "method": {"name": "r²SCAN", "program": "dft", "known_error": "On metals of V to Ni other than oxides and halides in our tests, it told rightly whether a magnet has a net moment or is an antiferromagnet in 82 of 96, made strong magnets' net moments 14% too large on average, and gave moments to 13 of 22 that have no magnetic order. Its competing phases and elements may have used any of our builds. Put on one zero, their energies agreed within 0.13 meV per atom in nine of ten, but about one magnetic run in fifty ended in another state."}, "notes": ["The moments are spins alone, and a site's is that within a sphere whose radius is about 0.4 of its atom's shortest bond.", "A label such as Mn1 counts that element's sites, in the structure's order.", "Plain r²SCAN's moments in the antiferromagnetic metals that we tested were about right where the measured ones are large, but 1 to 2 μB too high where those are about 2 μB or less. Plain r²SCAN also gives moments, small or large, to many metals that have no magnetic order.", "r²SCAN's large moments on Mn made several metals' volumes over 5% too large in our tests."], "caution": "Some of these results are doubtful; see the notes after them.", "values": {"magnetic_order": "antiferromagnetic", "kind_of_order_is_decided_in_this_method": true, "net_moment_μB_per_formula_unit": 0.0, "site_moments_μB": {"Mn1": [3.62, -3.62, 3.53, -3.53], "Mn2": [3.64, -3.64, 3.52, -3.52], "Ni": [0.31, -0.31, 0.03, -0.03]}, "list_of_orders": [{"order": "the ground state's order (spins opposed in all of the Mn1–Mn1 pairs at 2.61 Å, all of the Mn2–Mn2 pairs at 2.61 Å, half of the Mn1–Mn2 pairs at 2.70 Å, none of the Mn2–Mn2 pairs at 4.02 Å and none of the Mn1–Mn1 pairs at 6.09 Å)", "energy_meV_per_magnetic_atom": -189}, {"order": "spins opposed in all of the Mn1–Mn1 pairs at 2.61 Å, all of the Mn2–Mn2 pairs at 2.61 Å, half of the Mn1–Mn2 pairs at 2.70 Å, none of the Mn2–Mn2 pairs at 4.02 Å and all of the Mn1–Mn1 pairs at 6.09 Å", "energy_meV_per_magnetic_atom": -180}, {"order": "spins opposed in half of the Mn1–Mn1 pairs at 2.61 Å, all of the Mn2–Mn2 pairs at 2.61 Å, 3/4 of the Mn1–Mn2 pairs at 2.70 Å, none of the Mn2–Mn2 pairs at 4.02 Å and half of the Mn1–Mn1 pairs at 6.09 Å", "energy_meV_per_magnetic_atom": -173}, {"order": "parallel spins", "energy_meV_per_magnetic_atom": 0}]}, "structure": {"origin_choice": 2, "cell": {"a": 3.631, "c": 22.968}, "sites": [["Mn", "8e", 0, 0.25, 0.1243], ["Mn", "8e", 0, 0.25, 0.2882], ["Ni", "8e", 0, 0.25, 0.7921]], "relaxed_in": "r²SCAN", "starting_structure": "a calculated one from the Alexandria database"}, "ground_state": {"method": "r²SCAN", "program": "dft", "energy_above_hull_meV_per_atom": 40}, "notes_on_the_results": {"notes": ["By their coarse meshes of k-points, the list's energies can be several meV off.", "Spins are opposed in all of the Mn2–Mn2 pairs at 2.52 Å and in all of the Mn1–Mn1 pairs at 2.57 Å.", "This is the lowest state found from 49 collinear starts. The list's distances and energies, per Mn, are from rougher runs with fewer k-points, on the structure relaxed from parallel spins. With the two compared states relaxed and with the full k-points, this state lies 217 meV per Mn below parallel spins. The list leaves out further states, from −168 up.", "By our own fit to the orders' energies, the couplings compete. So a non-collinear order, which this search leaves out, is likely to be lower.", "In its magnetic order, a distortion shifts atoms by up to 0.02 Å, which is averaged out in the structure that is given."]}}